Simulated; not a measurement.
{"formula": "Ni2Rh6Pt", "space_group": "C2/m", "property": "relaxed structure and formation energy", "method": {"name": "r²SCAN", "program": "dft", "known_error": "On magnetic metals in our tests, it missed measured formation enthalpies by 0.08 eV per atom and volumes by 2% on average. Its competing phases and elements may have used any of our builds. Put on one zero, their energies agreed within 0.13 meV per atom in nine of ten, but about one magnetic run in fifty ended in another state."}, "notes": ["A learned potential took the relaxation's first steps, and DFT finished it. No distortion of lower symmetry was looked for, except any that an order of spins or orbitals brings, so the crystal may be unstable against one.", "The values with spin–orbit coupling rest on a further run, with no atom moved and the spins started along c. All the others leave it out.", "The hull is built from a list of measured and predicted phases of these elements, in the same method. Most of those were relaxed by a learned potential and then loosely by DFT, which in a few left the potential's cell as it was.", "In our tests the cohesive energies of 22 transition metals missed by 0.4 eV per atom on average, and a compound carries its elements' errors in proportion.", "The states at the Fermi level are averaged over about 0.1 eV.", "A label such as Rh1 counts that element's sites, in the structure's order.", "The formation energy is relative to ferromagnetic fcc Ni, fcc Rh and fcc Pt.", "Our list of phases has no other structure of this formula, so none was compared.", "r²SCAN can give a metal moments that are too large, or that the real one lacks, and can choose the wrong order."], "values": {"formation_energy_eV_per_atom": 0.011, "energy_above_hull_meV_per_atom": 45, "cohesive_energy_eV_per_atom": 5.28, "band_gap_eV": 0.0, "states_at_fermi_level_per_eV_per_atom": 1.28, "unenhanced_sommerfeld_coefficient_mJ_per_K2_per_mol_of_atoms": 3.02, "density_g_per_cm3": 12.85, "volume_Å3_per_atom": 13.35, "magnetic_order": "ferromagnetic", "kind_of_order_is_decided_in_this_method": true, "net_moment_μB_per_formula_unit": 4.2, "formation_energy_with_spin_orbit_eV_per_atom": 0.01, "band_gap_with_spin_orbit_eV": 0.0, "states_at_fermi_level_with_spin_orbit_per_eV_per_atom": 1.29, "dimensions_of_bonding": 3, "is_polar": false, "nearest_neighbours_Å": {"Ni–Rh": 2.61, "Rh–Rh": 2.61, "Ni–Pt": 2.65}, "neighbours": {"Ni": "8 Rh at 2.61 to 2.72 Å, 2 Pt at 2.65 Å and 2 Ni at 2.68 Å [cuboctahedron]", "Rh1": "2 Ni at 2.63 Å, 9 Rh at 2.67 to 2.70 Å and 1 Pt at 2.68 Å [cuboctahedron]", "Rh2": "3 Ni (2 at 2.61 and 1 at 2.72 Å), 7 Rh at 2.62 to 2.69 Å and 2 Pt at 2.71 Å [cuboctahedron]", "Rh3": "9 Rh at 2.61 to 2.70 Å and 3 Ni (2 at 2.62 and 1 at 2.69 Å) [cuboctahedron]", "Pt": "4 Ni at 2.65 Å, 2 Pt at 2.68 Å and 6 Rh (2 at 2.68 and 4 at 2.71 Å) [cuboctahedron]"}, "lowest_mixture_of_other_formulas": [{"formula": "Rh", "share_of_atoms": 0.667}, {"formula": "Ni3Pt", "space_group": "Pm-3m", "share_of_atoms": 0.222, "formation_energy_eV_per_atom": -0.09, "structure_is_from": "the Materials Project"}, {"formula": "NiPt", "space_group": "P4/mmm", "share_of_atoms": 0.111, "formation_energy_eV_per_atom": -0.132, "structure_is_from": "the Materials Project"}], "energy_above_that_mixture_meV_per_atom": 45}, "structure": {"cell": {"a": 11.497, "b": 2.676, "c": 8.034, "beta": 103.56}, "sites": [["Ni", "4i", 0.3338, 0, 0.7777], ["Rh", "4i", 0.0029, 0, 0.335], ["Rh", "4i", 0.3296, 0, 0.1151], ["Rh", "4i", 0.3294, 0, 0.4409], ["Pt", "2a", 0, 0, 0]], "relaxed_in": "r²SCAN", "before_relaxation": {"source": "a calculated one from the Alexandria database", "space_group": "C2/m", "cell": {"a": 11.576, "b": 2.716, "c": 8.098, "beta": 103.47}, "sites": [["Ni", "4i", 0.3325, 0, 0.7769], ["Rh", "4i", 0.0039, 0, 0.3352], ["Rh", "4i", 0.3303, 0, 0.1143], ["Rh", "4i", 0.3301, 0, 0.4408], ["Pt", "2a", 0, 0, 0]]}}, "run_times": {"relaxation_and_ground_state": ["The learned potential PET-OMat, first guess at the structure, which DFT may not use (9 atoms): 8 s on 4 vCPUs (AMD EPYC).", "r²SCAN single point, 2 runs (9 atoms): 18 s (324 k-points, light settings) and 20 s (80 k-points, spin-polarised) on 4 vCPUs (AMD EPYC).", "r²SCAN single point, 46 runs (spin-polarised): from 10 s (9 atoms, 324 k-points, light settings) to 1.7 min (18 atoms, 420 k-points) on 16 vCPUs (AMD EPYC), summing to 16 min.", "r²SCAN relaxation, 4 runs (spin-polarised): from 25 s (9 atoms, 405 k-points, 5 steps) to 1.8 min (18 atoms, 196 k-points, 5 steps) on 16 vCPUs (AMD EPYC), summing to 3.7 min.", "r²SCAN single point with band energies, 2 runs (9 atoms, 882 k-points, bands at 257 k-points, spin-polarised): 32 to 41 s each on 16 vCPUs (AMD EPYC).", "r²SCAN single point with density of states (9 atoms, 144 k-points, 1,152-point k-mesh for the density of states, spin-polarised): 21 s on 16 vCPUs (Intel Xeon).", "r²SCAN+SOC single point with density of states (9 atoms, 144 k-points, 1,152-point k-mesh for the density of states): 66 s on 16 vCPUs (AMD EPYC).", "Together these used 6.0 vCPU-hours."]}}